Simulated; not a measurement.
{"formula": "LuWO4", "space_group": "P2/c", "property": "surface energy and band edges", "of": {"face": "(0 1 0)", "termination": "2 O, with Lu at 0.81 Å beneath it as cut"}, "method": {"name": "r²SCAN+U (U = 3 eV on W) on a slab, with HSE06 for the band edges that are marked so", "program": "dft", "known_error": "Magnets with a gap are untested, and on ten faces of other crystals ionisation energies were on average 0.8 eV too low in r²SCAN and 0.4 eV off in HSE06, and up to 1.7 and 1.1 too low. No slab in those tests had a U."}, "notes": ["Those differ slightly, which adds to the error of any difference between the runs, and can by itself fail a check.", "The slab was started in the crystal's magnetic order, and no other was tried at the face.", "The band edges are the crystal's own, and leave out the face's states in the gap.", "The moments are sizes, for each element's outermost atoms, however deep those lie. Each is within a sphere whose radius is about 0.4 of its atom's shortest bond, so a change in that bond at the face changes the value by that alone.", "The cut breaks 15.2 Lu–O (2.29 Å) bonds per nm², for the two new faces together.", "The slab is bare and stoichiometric. A learned potential (PET-OMat) chose its cut and starting positions, from which r²SCAN+U relaxed it, with its middle held. A reconstruction may have been missed.", "The values leave out spin–orbit coupling.", "The remaining notes are on the crystal's structure and ground state.", "The gap in r²SCAN+U may be too narrow, but a U on Mo or W can also open a gap in a crystal that is really a metal.", "The magnetic orders were compared without spin–orbit coupling, which is strong on W, and can change which is lowest.", "r²SCAN+U can choose the wrong magnetic order, or give one to a crystal that really has none.", "A U can give moments to a compound with one d electron that really has none, as it does the metal SrVO₃, and VO₂, whose ions really pair."], "caution": "Some of these results are doubtful; see the notes after them.", "structure": {"cell": {"a": 5.07, "b": 5.38, "c": 5.214, "beta": 96.29}, "sites": [["Lu", "2e", 0, 0.2348, 0.25], ["W", "2f", 0.5, 0.6978, 0.25], ["O", "4g", 0.2422, 0.0838, 0.6012], ["O", "4g", 0.2625, 0.4353, 0.9851]], "relaxed_in": "r²SCAN+U (U = 3 eV on W)", "starting_structure": "a calculated one from the Materials Project", "slab": {"atoms": 36, "thickness_A": 16.1, "surface_cell": {"a": 5.07, "b": 5.21, "gamma": 96.3}}}, "values": {"surface_energy_J_per_m2": 0.97, "ionisation_energy_eV": 5.67, "electron_affinity_eV": 4.13, "ionisation_energy_hse06_eV": 5.43, "electron_affinity_hse06_eV": 3.89, "gap_at_face_eV": 1.0, "filled_surface_states_above_valence_top_eV": 0.54, "tensile_surface_stress_averaged_over_directions_N_per_m": 1.4, "outer_atoms_move_out_from_slab_middle_A": {"O": 0.01}, "moment_within_spheres_of_topmost_atoms_μB": {"W": 0.37}, "their_moment_within_spheres_in_the_crystal_μB": {"W": 0.4}}, "ground_state": {"method": "r²SCAN+U", "program": "dft", "energy_above_hull_meV_per_atom": 9, "magnetic_order": "antiferromagnetic"}, "notes_on_the_results": {"notes": ["In HSE06 the crystal and the slab may have their open shells in different states, so its band edges are less sure.", "The surface stress isn't converged with thickness: a thinner slab gives 1.1 N/m.", "In the slab's middle, the orbitals that have a U started from the crystal's own filling. Near its faces they went on from a thinner slab's, which had started from that too. The free atoms were slightly shaken. Some or all of the outer W ions ended in another filling than the crystal's. The outer ions' other fillings weren't searched, and one may lie lower.", "The remaining notes are on the crystal's structure and ground state.", "Learned potentials relaxed some other structures of this formula and put them higher, and DFT didn't calculate them, so one may still be lower.", "A U works against bonds between atoms of Mo or W, and favours moments in their place. In this crystal, atoms of Mo or W have moments, and their polyhedra share edges or faces. Not all such neighbours really bond. But if these do, their moments, their couplings and the gap may be false, and a form with shorter bonds may be more stable. An oxide may also seem much more stable than it is: of 36 with such moments, the U lowered the energy above the hull in 28, and by over 100 meV per atom in 11."]}, "run_times": {"this_property": ["The learned potential PET-OMat, first guess at the structure, which DFT may not use (12 atoms): 11 s on 4 vCPUs (AMD EPYC).", "The learned potential PET-OMat, screening and relaxations of candidate slabs, 3 runs (at most 96 atoms): from 93 s (1 face) to 4.8 min (12 faces) on 16 vCPUs (Intel Xeon), summing to 7.9 min.", "r²SCAN+U relaxation in a fixed cell, 3 runs (spin-polarised): from 13 s (12 atoms, 72 k-points, 5 steps) to 1.7 min (24 atoms, 16 k-points, cell with vacuum, 10 steps) on 16 vCPUs (AMD EPYC), summing to 3.4 min.", "r²SCAN+U relaxation in a fixed cell (12 atoms, 80 k-points, spin-polarised, 6 steps): 4 s on one H100 GPU.", "r²SCAN+U single point, 3 runs (spin-polarised): from 15 s (12 atoms, 80 k-points) to 66 s (24 atoms, 16 k-points, cell with vacuum) on 4 vCPUs, summing to 2.2 min.", "r²SCAN+U single point (48 atoms, 9 k-points, spin-polarised, cell with vacuum): 33 s on 16 vCPUs (AMD EPYC).", "r²SCAN+U relaxation in a fixed cell, 5 runs (spin-polarised): from 52 s (24 atoms, 40 k-points, 6 steps) to 4.7 min (72 atoms, 8 k-points, cell with vacuum, 7 steps) on 16 vCPUs (Intel Xeon), summing to 14 min.", "r²SCAN+U single point, 8 runs (spin-polarised): from 8 s (24 atoms, 9 k-points, cell with vacuum) to 1.9 min (72 atoms, 8 k-points, cell with vacuum) on 16 vCPUs, summing to 7.1 min.", "r²SCAN+U single point with band energies, 3 runs (spin-polarised, cell with vacuum): from 99 s (36 atoms, 16 k-points, bands at 38 k-points) to 4.0 min (72 atoms, 9 k-points, bands at 20 k-points) on 16 vCPUs, summing to 7.4 min.", "r²SCAN+U single point with band energies (12 atoms, 54 k-points, bands at 1 k-point, spin-polarised): 21 s on 4 vCPUs (Intel Xeon).", "HSE06 single point with band energies (12 atoms, 54 k-points, bands at 4 k-points, spin-polarised): 41 s on 16 vCPUs (AMD EPYC).", "PBEsol+U single point, 2 runs (12 atoms, 3×3×3 k-mesh, spin-polarised): 6 to 9 s each on 4 vCPUs.", "PBEsol+U search for the lowest filling of the orbitals (12 atoms, 3×3×3 k-mesh, spin-polarised, light settings): 36 s on 4 vCPUs (Intel Xeon 6975P-C).", "HSE06 single point with band energies (12 atoms, 54 k-points, bands at 4 k-points, spin-polarised): 2.0 min on 16 vCPUs (AMD EPYC).", "HSE06 single point, 3 runs (spin-polarised, cell with vacuum): from 17 min (24 atoms, 9 k-points) to 52 min (48 atoms, 6 k-points) on 16 vCPUs, summing to 1.9 h.", "Together these used 42 vCPU-hours and 4 s of an H100.", "These runs were for 3 cuts of its faces together."]}}